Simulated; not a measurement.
{"formula": "BaPdZn3", "space_group": "Cmcm", "property": "Bader charges", "method": {"name": "r²SCAN, with Bader's analysis of the density", "program": "our DFT code", "known_error": "In our tests on over 100 crystals, our DFT code's and VASP's mean charges of an element differed by 0.01 e in the median, and by about 0.3 e at most, in perchlorates, where our DFT code's match a calculation with all the electrons."}, "notes": ["Sites are numbered by element in the order of the structure's list, and are given only where an element's atoms differ by 0.05 e or more.", "A Bader charge is not an oxidation state: in a salt it's usually smaller, and in an alloy it also counts how the atoms share the space.", "Our own script averages the atoms' charges, and gives any maximum of the density on a bond between two like atoms of a non-metal or metalloid to those atoms.", "Electrons between the atoms, as in an electride, count as an atom's unless the density has a maximum there."], "values": {"mean_charges_e": {"Ba": 1.13, "Pd": -0.71, "Zn": -0.14}, "charges_of_unlike_sites_e": {"Zn1": -0.08, "Zn2": -0.17}, "mean_basin_volumes_Å3": {"Ba": 26.4, "Pd": 21.0, "Zn": 19.3}}, "structure": {"cell": {"a": 6.484, "b": 11.74, "c": 5.527}, "sites": [["Ba", "4c", 0, 0.3893, 0.25], ["Pd", "4a", 0, 0, 0], ["Zn", "4c", 0, 0.8027, 0.25], ["Zn", "8g", 0.2121, 0.1414, 0.25]], "relaxed_in": "r²SCAN", "starting_structure": "a calculated one from the Alexandria database"}, "ground_state": {"method": "r²SCAN", "program": "our DFT code", "energy_above_hull_meV_per_atom": 82, "magnetic_order": "none"}, "run_times": {"this_property": ["Our DFT code, r²SCAN single point with Bader charges (10 atoms, 432 k-points): 37 s on 4 vCPUs (AMD EPYC)."]}}